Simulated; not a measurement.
{"formula": "CaMnOSe", "space_group": "Cmc2_1", "property": "lattice thermal conductivity", "of": {"temperature_K": 600}, "method": {"name": "the phonons' Boltzmann equation with three-phonon, four-phonon and isotope scattering but none by spins, and wave-like tunnelling between branches, on forces from r²SCAN", "program": "The DFT code, phono3py 4.13 and FourPhonon 1.3, with our own scripts for the force constants", "known_error": "In our tests near 300 K, some in PBEsol, crystals that were too anharmonic for this method or had imaginary modes came out at 0.3 to 4 times the measured value."}, "notes": ["The crystal is taken as perfectly ordered, and any mixing of its elements on one kind of site, as in a solid solution, would usually lower the conductivity, and greatly if their masses differ widely.", "Wavevectors q are in the reciprocal axes of the conventional cell. After ≡ comes the shortest equivalent one.", "The remaining notes are on the crystal's structure and ground state.", "r²SCAN can choose the wrong magnetic order, or give one to a crystal that really has none."], "caution": "Some of these results are doubtful; see the notes after them.", "values": {"conductivity_W_per_m_K": null}, "structure": {"cell": {"a": 3.882, "b": 13.528, "c": 5.949}, "sites": [["Ca", "4a", 0, 0.1629, 0], ["Mn", "4a", 0, 0.4504, 0.1204], ["O", "4a", 0, 0.4262, 0.4495], ["Se", "4a", 0, 0.162, 0.4951]], "relaxed_in": "r²SCAN", "starting_structure": "a calculated one from the Open Quantum Materials Database"}, "ground_state": {"method": "r²SCAN", "program": "dft", "energy_above_hull_meV_per_atom": 0, "magnetic_order": "antiferromagnetic"}, "notes_on_the_results": {"notes": ["The conductivity isn't settled, since in displacements as large as thermal motion's at 600 K the cubic forces are 32.3% of the harmonic ones, and we trust force constants of the lattice at rest only up to 30%. Its phonons' widths are on average 4.7% of their frequencies. The fitted force constants give no imaginary phonon.", "The solution itself came to 1.76 W/(m K), as a mean over directions. That and the figures below may be far off, and count as no values. In our tests, crystals that were too anharmonic mostly came out at 0.4 to 0.9 times their measured conductivities, but CuI at 4 times. The force constants were fitted to the forces in 86 randomly displaced supercells, with Born charges found by perturbation theory with PBEsol+U, on the crystal as relaxed in that, with a U of 3.9 eV on Mn.", "By direction, the solution came to 2.14 W/(m K) along a, 1.46 along b and 1.66 along c.", "The forces are those of the antiferromagnetic state that was calculated, at 0 K. Its spins then have less symmetry than the crystal, so the fit averages the force constants over their domains, and misses the harmonic forces by 0.5%. Heat that the spins carry is left out, and so is their scattering of phonons. That scattering would lower the lattice's part, above all where the spins are disordered. In our test at 300 K, MnF₂, MnO and MnTe, and NiO and Fe₂O₃ with a U, came out at 0.7 to 1.4 times their measured conductivities, but Cr₂O₃ at 3.4 times.", "The heat capacity is 2.06 MJ/(m³ K). In displacements as large as classical thermal motion's, the cubic forces are 32% of the harmonic ones. The strongest bonds set that figure, which says little of a loosely held atom. Over all the modes, most of which carry little heat, the phonons' widths are on average 4.7% of their frequencies. Four-phonon collisions make 21% of the scattering of those that carry the heat.", "Half of the heat is carried by phonons below 48 cm⁻¹, and nine tenths below 148, in a spectrum that reaches 568 and whose widest gap runs from 273 to 325. Half is carried by free paths of over 12 nm, in modes that hold 1.0% of the heat capacity. Half is carried by phonons that are faster than 2.4 km/s, and half by those that live longer than 5.0 ps. These medians follow whichever modes still carry the heat, so more scattering can raise them.", "By frequency, in steps of 25 cm⁻¹ from zero, the shares of the heat are 21, 31, 22, 8, 4, 4, 3, 1, 1 and 1%, with 5% above 250. By branch, counted from the lowest at each wavevector, the first 6 carry 35, 22, 17, 4, 5 and 3%, and the other 18 together 14%.", "These are the 8 modes with the largest shares of the heat on this mesh of 1,350 wavevectors, each with its number of equivalent wavevectors, its frequency, speed and lifetime, and their joint share: branch 1 at q = (1/15, 1/5, 0), ×4, 18 cm⁻¹, 2.4 km/s, 65 ps, 2.9%; branch 1 at q = (0, 1/5, 0), ×2, 12 cm⁻¹, 2.4 km/s, 130 ps, 2.8%; branch 1 at q = (1/15, 1/5, 1/9), ×8, 23 cm⁻¹, 2.4 km/s, 33 ps, 2.6%; branch 3 at q = (0, 1/5, 0), ×2, 24 cm⁻¹, 4.7 km/s, 26 ps, 2.2%; branch 1 at q = (1/15, 0, 0), ×2, 15 cm⁻¹, 2.5 km/s, 69 ps, 2.1%; branch 2 at q = (0, 0, 1/9), ×2, 15 cm⁻¹, 2.4 km/s, 66 ps, 2.0%; branch 3 at q = (1/15, 0, 0), ×2, 29 cm⁻¹, 5.0 km/s, 16 ps, 1.8%; branch 2 at q = (1/15, 1/5, 0), ×4, 19 cm⁻¹, 2.4 km/s, 39 ps, 1.7%. The modes nearest Γ also stand for the longer waves that the mesh misses, so their shares, and those of the lowest frequencies, depend on the mesh. The four-phonon rates are sampled at random, so the lifetime and share of a mode that is scattered mostly that way can be far off.", "It would be 27% higher without four-phonon scattering, the same with one isotope of each element, and the same by relaxation times, which treat every collision as resisting the flow. Tunnelling between modes gives 11% of it, or 0.19 W/(m K), which is left out of the shares of the heat above. Our own correction for the longest sound waves, which phono3py's mesh samples poorly, gives 10% of the conductivity. In grains of 100 nm, whose walls scatter every phonon, it is 1.41 W/(m K), or 80% as much. That includes 0.19 W/(m K) of tunnelling, which was calculated again with the walls' scattering added to the modes' widths. Of the heat in those grains, tunnelling aside, half is carried below 58 cm⁻¹ and nine tenths below 165, and the lowest three branches carry 67%. With tunnelling, the conductivity within such a grain is 1.73 W/(m K) along a, 1.11 along b and 1.40 along c. Tunnelling isn't calculated again for the mean values without four-phonon scattering and with one isotope of each element, but is held at 0.19 W/(m K).", "By the fitted force constants, the lowest optical mode at Γ is 57 cm⁻¹, moving the atoms mostly along b, with 46% of its kinetic energy on Se, 35% on Mn and 16% on Ca; and the lowest mode of the waves that double the cell, at the zone-boundary point q = (1, 0, 0) ≡ (0, 1, 0), is 51 cm⁻¹, moving the atoms mostly along c, with 49% of its kinetic energy on Se, 26% on Mn and 21% on Ca. A mode can be low because its atoms are heavy, so these shares needn't show which atom is held most loosely.", "At 600 K its phonons are strongly damped. Heat then also shifts their frequencies, which is left out, and can change the value by a third or more.", "A separate calculation of its harmonic spectrum, by frozen waves, found no imaginary mode at its own wavevectors.", "The remaining notes are on the crystal's structure and ground state.", "Without a U, the gap in r²SCAN of a compound with moments on an open d shell can be several times too narrow."]}, "run_times": {"this_property": ["Drawing of randomly displaced supercells: 2 s on 4 vCPUs (AMD EPYC).", "r²SCAN single point, 90 runs (spin-polarised): from 10 s (48 atoms, 4 k-points) to 51 s (80 atoms, 2×2×2 k-mesh) on 16 vCPUs, summing to 33 min.", "PBEsol+U single point (16 atoms, 36 k-points, spin-polarised): 16 s on 4 vCPUs (AMD EPYC).", "PBEsol+U single point (16 atoms, 150 k-points, spin-polarised): 22 s on 16 vCPUs (AMD EPYC).", "PBEsol+U relaxation (16 atoms, 36 k-points, spin-polarised, 6 steps): 17 s on 16 vCPUs (AMD EPYC).", "PBEsol+U single point with band energies, 2 runs (16 atoms, 150 k-points, spin-polarised): 23 s (bands at 21 k-points) and 55 s (bands at 91 k-points) on 16 vCPUs (AMD EPYC).", "PBEsol+U DFPT permittivity and Born charges with their ground state (16 atoms, 54 k-points, further k-points of its own for the field's response, spin-polarised): 55 s on 16 vCPUs (AMD EPYC).", "phono3py and FourPhonon, phonon Boltzmann transport with three-phonon scattering and randomly sampled four-phonon processes, after a fit of force constants to given forces (8 atoms, 1,350 three-phonon q-points): 3.9 min on 16 vCPUs (Intel Xeon).", "Together these used 11 vCPU-hours."]}}